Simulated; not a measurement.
{"formula": "W3Se4S2", "space_group": "P-6m2", "property": "point defect", "of": {"defect": "Se on W's site", "site": ["W", "2h", "1/3", "2/3", 0.3197]}, "method": {"name": "HSE06 supercell at one k-point, with the atoms held where r²SCAN+rVV10 left them after a search in PBEsol, and corrected for its size", "program": "VASP 6.6.1, with our DFT code for the band gap and the permittivities, and pydefect 0.10.1 for the correction"}, "notes": ["Charges from +2 to −2 were calculated, in a supercell of 81 atoms whose images lie 9.8 Å apart. There, at one mean-value k-point, away from Γ, VASP relaxed 20 defect structures with PBEsol, and then, with r²SCAN+rVV10, the best at each charge that the defect held. A relaxation stops, often at its first step in the second functional, once it is predicted to gain under 4 meV more in the first or 8 meV in the second, and that gain is counted. One that runs out of steps may have up to 50 meV left. The size correction (after Kumagai and Oba) uses a static permittivity of 5.3 to 13.9 by axis. Of two sites it is on the one that is lowest at a charge of +2, by 0.60 eV in PBEsol. Its other charges were started only there, and on another site its levels may differ.", "The remaining notes are on the crystal's structure and ground state.", "With spin–orbit coupling a gap in r²SCAN+rVV10 is usually too narrow, so it needn't be nearer the real one than the gap without."], "caution": "Some of these results are doubtful; see the notes after them.", "structure": {"cell": {"a": 3.253, "c": 20.001}, "sites": [["W", "1a", 0, 0, 0], ["W", "2h", "1/3", "2/3", 0.3197], ["Se", "2g", 0, 0, 0.2356], ["Se", "2g", 0, 0, 0.4038], ["S", "2h", "1/3", "2/3", 0.0768]], "relaxed_in": "r²SCAN+rVV10", "starting_structure": "a calculated one from the Alexandria database"}, "values": {"stable_charges": null, "transition_levels": null}, "ground_state": {"method": "r²SCAN+rVV10", "program": "our DFT code", "energy_above_hull_meV_per_atom": 21, "magnetic_order": "none"}, "notes_on_the_results": {"notes": ["The perfect crystal gains by a distortion that a defect or a carrier set off in another calculation, so it is probably unstable at 0 K, and these numbers are for the undistorted form.", "VASP then ran HSE06 on three of the defect's structures and on the perfect cell, with the atoms held. Those are the states that were stable in r²SCAN or might become so, and the hybrid hasn't tested any other charge. The valence-band top is the perfect cell's highest level, moved by r²SCAN's step from its k-point to the true top, and the gap of 1.1 eV is HSE06's by our DFT code. These values leave out spin–orbit coupling, which narrows the ground state's gap by 0.14 eV.", "Its levels in HSE06 aren't settled, since not every run finished soundly.", "Counting from the valence-band top, the study from r²SCAN+rVV10's energies, in the same gap, has (0/−1) at 1.00 eV.", "These further numbers aren't settled. By HSE06's own states, at 0 and −1, the charge is 0 throughout the gap.", "The remaining notes are on the crystal's structure and ground state.", "At its size, the gap in r²SCAN+rVV10 is typically 20 to 40% too narrow, by our tests, and can be under half the real one."], "on_the_method": {"known_error": "This sort of defect wasn't checked systematically, but donors' levels deeper than 0.1 eV were 0.3 eV from measured ones on average, and anion vacancies' 0.5 eV."}}, "run_times": {"this_property": ["Our DFT code, r²SCAN single point, 2 runs (9 atoms): 12 s (98 k-points) and 19 s (288 k-points) on 4 vCPUs (AMD EPYC).", "Our DFT code, r²SCAN single point with band energies, 3 runs (9 atoms, 200 k-points): from 18 s (bands at 6 k-points) to 24 s (bands at 79 k-points) on 4 vCPUs (AMD EPYC), summing to 65 s.", "Our DFT code, HSE06 single point with band energies (9 atoms, 128 k-points, bands at 3 k-points): 1.8 min on 16 vCPUs (Intel Xeon).", "Our DFT code, HSE06 single point (9 atoms, 128 k-points): 55 s on 16 vCPUs (Intel Xeon).", "Our DFT code, r²SCAN single point with band energies (9 atoms, 162 k-points, bands at 4 k-points): 13 s on 4 vCPUs (Intel Xeon).", "Our DFT code, r²SCAN DFPT Γ-point phonons, permittivity and Born charges with their ground state (9 atoms, 200 k-points, further k-points of its own for the field's response): 65 s on 16 vCPUs (Intel Xeon).", "pydefect, finite-size charge corrections, 20 runs: 2 to 5 s each on 4 vCPUs, summing to 57 s.", "Its runs, timed or not, include those on the perfect crystal, and the semilocal search for the defect's structures."]}}